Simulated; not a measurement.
{"material": "RhAs on c-BN(001)", "family": "contacts to nitride semiconductors", "design": {"semiconductor": "c-BN", "face": "(001)", "contact": "RhAs"}, "name": "RhAs on c-BN(001)", "semiconductor": "c-BN", "semiconductor_face": "(001)", "contact": "RhAs", "contact_structure": "relaxed from COD 9017395", "contact_space_group": "Pnma", "spin": "none, so any magnetic order is left out", "terminating_element": null, "segregated_element": null, "method": "Periodic cells of alternating semiconductor and contact, each with two interfaces and its own orientation of the contact, which takes the strain. The learned potential PET-MAD chose each cell's endings and arrangement. Our DFT code then relaxed all but the semiconductor's middle in r²SCAN (PAW, 480 eV). A barrier joins r²SCAN's Fermi level to the bulk's HSE06 band edges through the electrostatic potential in that middle, with spin–orbit coupling in the valence edge. It and the interface energy are means of the cell's two interfaces. The interface energy is against the bulk semiconductor and the strained contact, whose strain energy is the learned potential's, at the chemical potentials given, which are in the middle of any range that is left free, and against the pure element for any added atoms. That with no reservoir has each cell at the potentials that favour it least, of those that the two crystals allow. A relaxation has settled once its forces are under 0.12 eV/Å and the next step promises under 0.03 eV, or once they are under 0.35 eV/Å and two steps have gained under 0.03 eV.", "check_against_measurements": {"summary": "This method failed its comparison with measurements on such contacts. Against published electron barriers of 13 contacts on GaN and AlN, it was 1.16 eV off (root mean square), though studies of n-type and p-type layers differ by more than that among themselves. Within one study, the difference between two contacts was 1.00 eV off, which is worse than the 0.42 eV of predicting none. AlGaN₂, BN, most compounds and interface energies are unchecked. That comparison came before the search was made to favour stoichiometric faces, and a rerun of most of its cases was still worse than predicting none. The calculated gaps of GaN and AlN are 3.15 and 5.61 eV, against a measured 3.43 (Liu et al., MRS Proceedings) and 6.02 (Physical Review B 82, 075208, 2010). So these values are this method's, and aren't known to be a real contact's.", "properties": {}}, "notes": ["with one cell, the barrier is that of the arrangement found, and another search could give a different one", "arsenic's chemical potential is against its layers as r²SCAN relaxed them, which lie much further apart than in grey arsenic", "every interface is clean and at 0 K; the search lets the outer 3 to 4 Å of each crystal mix, which for a reactive metal can take up most or all of the contact, as that may be only 11 Å thick", "the search is short and can miss the lowest arrangement, and the barriers have no image lowering or band bending", "the k-mesh is shifted to leave out the zone's centre, so states at a band's very edge aren't sampled; a negative barrier means that the Fermi level lies in the band, and its size is rough", "VASP supplied the band edges' small steps from the k-mesh to the true extrema, and the spin–orbit shift", "in choosing the cells, any more or less N than a stoichiometric face has was priced at whichever end of the semiconductor's range of chemical potentials favours it least"], "electron_barrier_eV": 3.24, "hole_barrier_eV": 2.54, "hse06_band_gap_eV": 5.78, "interface_energy_J_per_m2": 4.56, "interface_energy_with_no_reservoir_J_per_m2": 4.88, "values_are": "means over the cells", "cells_without_a_result": 0, "barrier_standard_error_eV": 0.41, "barrier_standard_error_is": "from the difference between a cell's two interfaces", "chemical_potentials_against_the_elements_eV": {"B": -1.32, "N": -1.32, "Rh": -0.52, "As": -0.52}, "cells": [{"contact_face": "(010)", "contact_strains_percent": [0.7, -6.2], "area_angstrom2": 32.6, "formula": "As14B50N51Rh14", "electron_barrier_eV": 3.24, "hole_barrier_eV": 2.54, "interface_energy_J_per_m2": 4.56, "rough_electron_barriers_at_the_semiconductors_upper_and_lower_faces_from_the_field_in_its_middle_eV": [3.65, 2.83], "k_mesh": [6, 6, 1], "largest_force_eV_per_angstrom": 0.269, "relaxation_settled": true, "thickest_mixed_layer_angstrom": 0.0, "contact_atoms": 28, "contact_atoms_over_3.6_angstrom_from_the_semiconductors": 13, "structure_from_the_learned_potential": {"lattice_angstrom": [[2.555, 5.11, 0.0], [-5.11, 2.555, 0.0], [1.008, 2.021, 31.885]], "species": ["Rh", "Rh", "As", "As", "As", "Rh", "As", "Rh", "N", "N", "N", "B", "B", "B", "B", "B", "N", "N", "N", "N", "N", "B", "B", "B", "B", "B", "N", "N", "N", "N", "N", "B", "B", "B", "B", "B", "N", "N", "N", "N", "N", "B", "B", "B", "B", "B", "N", "N", "N", "N", "N", "B", "B", "B", "B", "B", "N", "N", "N", "N", "N", "B", "B", "B", "B", "B", "N", "N", "N", "N", "N", "B", "B", "B", "B", "B", "N", "N", "N", "N", "N", "B", "B", "B", "B", "B", "N", "N", "N", "N", "N", "B", "B", "B", "B", "B", "N", "N", "N", "N", "N", "B", "B", "B", "B", "B", "N", "N", "N", "Rh", "Rh", "As", "As", "As", "Rh", "As", "Rh", "Rh", "As", "Rh", "As", "As", "As", "Rh", "Rh", "Rh", "As", "Rh", "As"], "cartesian_positions_angstrom": [[0.341, 5.756, -13.27], [-1.37, 3.418, -13.26], [0.098, 1.462, -13.232], [-2.208, 5.757, -13.199], [-2.789, 2.193, -11.471], [-2.594, 7.471, -11.447], [0.016, 4.336, -10.732], [-2.441, 4.352, -10.678], [0.013, 1.304, -9.942], [-0.001, 6.215, -9.9], [-2.521, 6.229, -9.818], [-1.236, 1.266, -9.113], [-3.979, 3.837, -9.013], [-1.261, 6.351, -9.006], [1.411, 3.807, -8.945], [-1.428, 3.85, -8.922], [-1.288, 2.566, -8.165], [-3.812, 2.548, -8.127], [1.288, 5.087, -8.116], [1.251, 2.547, -8.104], [-1.264, 5.078, -8.075], [-2.552, 7.663, -7.213], [-2.56, 2.552, -7.216], [-0.013, 2.559, -7.209], [0.017, 5.089, -7.194], [-2.561, 5.099, -7.18], [-0.01, 1.275, -6.324], [-2.547, 1.271, -6.324], [-2.556, 3.823, -6.311], [-2.551, 6.386, -6.317], [0.004, 3.818, -6.303], [-1.273, 6.386, -5.41], [-1.277, 1.274, -5.406], [-1.276, 3.828, -5.401], [1.282, 3.827, -5.402], [-3.837, 3.822, -5.412], [-3.838, 2.549, -4.516], [1.279, 5.104, -4.513], [-1.282, 2.55, -4.512], [-1.277, 5.109, -4.511], [-3.833, 5.099, -4.512], [0.004, 5.11, -3.608], [-2.56, 2.557, -3.61], [-2.555, 5.109, -3.604], [0.001, 0.002, -3.608], [-0.005, 2.555, -3.608], [0.0, 6.387, -2.71], [-2.555, 3.832, -2.71], [-2.555, 6.387, -2.71], [0.0, 1.278, -2.71], [0.0, 3.832, -2.71], [1.278, 3.832, -1.807], [-1.278, 1.278, -1.807], [-1.278, 3.832, -1.807], [-1.278, 6.387, -1.807], [-3.832, 3.832, -1.807], [1.278, 5.11, -0.903], [-1.278, 2.555, -0.903], [-1.278, 5.11, -0.903], [-3.832, 2.555, -0.903], [-3.832, 5.11, -0.903], [-2.555, 5.11, 0.0], [0.0, 0.0, 0.0], [0.0, 2.555, 0.0], [0.0, 5.11, 0.0], [-2.555, 2.555, 0.0], [-2.555, 6.387, 0.903], [0.0, 1.278, 0.903], [0.0, 3.832, 0.903], [0.0, 6.387, 0.903], [-2.555, 3.832, 0.903], [-1.278, 3.832, 1.807], [-1.278, 6.387, 1.807], [-3.832, 3.832, 1.807], [1.278, 3.832, 1.807], [-1.278, 1.278, 1.807], [-1.278, 5.11, 2.71], [-3.832, 2.555, 2.71], [-3.832, 5.11, 2.71], [1.278, 5.11, 2.71], [-1.278, 2.555, 2.71], [0.002, 2.566, 3.609], [0.003, 5.115, 3.61], [-2.555, 2.556, 3.611], [-2.558, 5.109, 3.601], [0.001, 0.008, 3.602], [-2.556, 6.391, 4.49], [-2.558, 3.834, 4.513], [-0.0, 1.287, 4.507], [0.006, 3.842, 4.515], [0.007, 6.385, 4.51], [-1.286, 6.387, 5.381], [-3.842, 3.844, 5.402], [-1.277, 3.83, 5.399], [1.295, 3.851, 5.405], [-1.264, 1.286, 5.419], [-1.288, 5.112, 6.276], [-3.845, 2.547, 6.282], [1.275, 2.598, 6.319], [-1.267, 2.541, 6.33], [1.309, 5.122, 6.356], [-2.562, 5.037, 7.165], [-0.014, 5.119, 7.199], [-2.58, 2.528, 7.191], [0.011, 2.676, 7.224], [-5.058, 2.582, 7.217], [-2.698, 3.79, 8.0], [-0.15, 6.383, 8.056], [-0.009, 3.898, 8.074], [0.537, 1.345, 8.89], [-2.077, 6.332, 8.983], [-1.394, 4.116, 9.292], [-1.575, 0.958, 9.529], [1.265, 3.462, 11.03], [-1.106, 2.699, 11.114], [-3.704, 2.741, 11.107], [-0.4, 5.508, 11.326], [-2.382, 6.568, 13.027], [-1.37, 0.85, 13.102], [-4.223, 4.305, 12.986], [-1.732, 4.206, 13.057], [1.148, 3.533, 14.918], [-3.668, 2.74, 14.906], [-0.42, 5.538, 14.957], [-1.128, 2.698, 14.903], [-2.4, 6.551, 16.852], [-1.402, 0.875, 16.796], [-4.244, 4.277, 16.77], [-1.712, 4.219, 16.813]]}, "structure_relaxed_in_r2scan": {"lattice_angstrom": [[2.555, 5.11, 0.0], [-5.11, 2.555, 0.0], [1.059, 2.071, 31.941]], "species": ["Rh", "Rh", "As", "As", "As", "Rh", "As", "Rh", "N", "N", "N", "B", "B", "B", "B", "B", "N", "N", "N", "N", "N", "B", "B", "B", "B", "B", "N", "N", "N", "N", "N", "B", "B", "B", "B", "B", "N", "N", "N", "N", "N", "B", "B", "B", "B", "B", "N", "N", "N", "N", "N", "B", "B", "B", "B", "B", "N", "N", "N", "N", "N", "B", "B", "B", "B", "B", "N", "N", "N", "N", "N", "B", "B", "B", "B", "B", "N", "N", "N", "N", "N", "B", "B", "B", "B", "B", "N", "N", "N", "N", "N", "B", "B", "B", "B", "B", "N", "N", "N", "N", "N", "B", "B", "B", "B", "B", "N", "N", "N", "Rh", "Rh", "As", "As", "As", "Rh", "As", "Rh", "Rh", "As", "Rh", "As", "As", "As", "Rh", "Rh", "Rh", "As", "Rh", "As"], "cartesian_positions_angstrom": [[0.334, 5.791, -13.291], [-1.404, 3.425, -13.232], [0.094, 1.435, -13.262], [-2.217, 5.77, -13.27], [-2.816, 2.219, -11.504], [-2.624, 7.409, -11.417], [-0.008, 4.374, -10.692], [-2.451, 4.406, -10.712], [0.015, 1.294, -9.961], [-0.011, 6.24, -9.918], [-2.54, 6.223, -9.806], [-1.234, 1.284, -9.132], [-3.958, 3.839, -9.053], [-1.265, 6.355, -9.012], [1.394, 3.811, -8.933], [-1.354, 3.866, -8.975], [-1.287, 2.572, -8.175], [-3.807, 2.556, -8.147], [1.289, 5.104, -8.119], [1.242, 2.543, -8.103], [-1.261, 5.094, -8.081], [-2.546, 7.666, -7.229], [-2.556, 2.554, -7.238], [-0.015, 2.559, -7.22], [0.02, 5.1, -7.211], [-2.56, 5.093, -7.202], [-0.002, 1.276, -6.324], [-2.546, 1.275, -6.326], [-2.555, 3.823, -6.314], [-2.557, 6.38, -6.322], [0.0, 3.829, -6.306], [-1.276, 6.382, -5.422], [-1.276, 1.278, -5.42], [-1.277, 3.83, -5.407], [1.28, 3.823, -5.407], [-3.834, 3.833, -5.414], [-3.836, 2.55, -4.521], [1.278, 5.107, -4.521], [-1.282, 2.553, -4.515], [-1.27, 5.108, -4.517], [-3.83, 5.104, -4.51], [0.004, 5.111, -3.608], [-2.558, 2.554, -3.607], [-2.548, 5.111, -3.611], [-0.003, -0.001, -3.608], [-0.002, 2.555, -3.609], [0.0, 6.387, -2.71], [-2.555, 3.832, -2.71], [-2.555, 6.387, -2.71], [0.0, 1.278, -2.71], [0.0, 3.832, -2.71], [1.278, 3.832, -1.807], [-1.278, 1.278, -1.807], [-1.278, 3.832, -1.807], [-1.278, 6.387, -1.807], [-3.832, 3.832, -1.807], [1.278, 5.11, -0.903], [-1.278, 2.555, -0.903], [-1.278, 5.11, -0.903], [-3.832, 2.555, -0.903], [-3.832, 5.11, -0.903], [-2.555, 5.11, 0.0], [0.0, 0.0, 0.0], [0.0, 2.555, 0.0], [0.0, 5.11, 0.0], [-2.555, 2.555, 0.0], [-2.555, 6.387, 0.903], [0.0, 1.278, 0.903], [0.0, 3.832, 0.903], [0.0, 6.387, 0.903], [-2.555, 3.832, 0.903], [-1.278, 3.832, 1.807], [-1.278, 6.387, 1.807], [-3.832, 3.832, 1.807], [1.278, 3.832, 1.807], [-1.278, 1.278, 1.807], [-1.278, 5.11, 2.71], [-3.832, 2.555, 2.71], [-3.832, 5.11, 2.71], [1.278, 5.11, 2.71], [-1.278, 2.555, 2.71], [0.001, 2.554, 3.612], [0.002, 5.108, 3.614], [-2.555, 2.551, 3.615], [-2.558, 5.107, 3.612], [-0.0, -0.003, 3.615], [-2.557, 6.384, 4.507], [-2.56, 3.825, 4.515], [0.002, 1.282, 4.513], [-0.001, 3.831, 4.517], [0.011, 6.378, 4.519], [-1.286, 6.375, 5.4], [-3.838, 3.842, 5.413], [-1.282, 3.822, 5.419], [1.285, 3.839, 5.424], [-1.259, 1.277, 5.437], [-1.281, 5.099, 6.293], [-3.848, 2.542, 6.28], [1.279, 2.588, 6.326], [-1.273, 2.53, 6.342], [1.305, 5.117, 6.362], [-2.556, 5.039, 7.197], [-0.01, 5.102, 7.225], [-2.597, 2.515, 7.195], [0.016, 2.629, 7.266], [-5.06, 2.58, 7.222], [-2.694, 3.765, 8.004], [-0.181, 6.373, 8.083], [0.004, 3.883, 8.103], [0.531, 1.274, 8.891], [-2.082, 6.336, 8.962], [-1.406, 4.098, 9.287], [-1.59, 1.028, 9.565], [1.226, 3.504, 11.087], [-1.195, 2.758, 11.209], [-3.76, 2.781, 11.173], [-0.368, 5.552, 11.413], [-2.376, 6.609, 13.052], [-1.35, 0.903, 13.175], [-4.22, 4.359, 13.086], [-1.728, 4.261, 13.131], [1.155, 3.601, 14.937], [-3.645, 2.803, 14.955], [-0.428, 5.605, 14.999], [-1.106, 2.754, 14.976], [-2.408, 6.586, 16.849], [-1.413, 0.914, 16.854], [-4.257, 4.3, 16.825], [-1.708, 4.281, 16.838]]}}], "notes_on_the_results": {"notes": ["the search could add or remove atoms at the chemical potentials given, as if from a reservoir, and the interface energy includes what that gained; had the two crystals been their only source, with pure elements left over, the same cells would give 4.88 J/m², or less if those elements reacted in turn"]}, "run_times": ["structure search with the learned potential PET-MAD (129 atoms): 853 s on 16 vCPUs (AMD EPYC).", "r²SCAN relaxation in our DFT code (129 atoms): 122 s on 16 vCPUs (AMD EPYC).", "r²SCAN single point in our DFT code (129 atoms): 955 s on 16 vCPUs (Intel Xeon)."]}